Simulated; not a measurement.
{"formula": "CaLaSi2", "space_group": "Pmc2_1", "property": "magnetic ground state among collinear orders", "method": {"name": "r²SCAN", "program": "dft", "known_error": "On metals with no moment on V to Ni or in an f shell in our tests, it told rightly whether a magnet has a net moment or is an antiferromagnet in 4 of 7, gave moments to 7 of 18 that have no magnetic order, and made weak magnets' moments several times too large. Its competing phases and elements may have used any of our builds. Put on one zero, their energies agreed within 0.13 meV per atom in nine of ten, but about one magnetic run in fifty ended in another state."}, "notes": ["The moments are spins alone, and a site's is that within a sphere whose radius is about 0.4 of its atom's shortest bond."], "caution": "Some of these results are doubtful; see the notes after them.", "structure": {"cell": {"a": 3.952, "b": 5.924, "c": 8.455}, "sites": [["Ca", "2a", 0, 0.1364, 0], ["La", "2b", 0.5, 0.3547, 0.3613], ["Si", "2a", 0, 0.3716, 0.6474], ["Si", "2b", 0.5, 0.1383, 0.7128]], "relaxed_in": "r²SCAN", "starting_structure": "a calculated one from the Alexandria database"}, "values": {"magnetic_order": "ferromagnetic", "kind_of_order_is_decided_in_this_method": false, "net_moment_μB_per_formula_unit": 0.48, "magnetisation_T": 0.057, "site_moments_μB": {"Ca": 0.05, "La": 0.1}, "spin_polarisation_at_fermi_level_percent": -33, "list_of_orders": [{"order": "parallel spins", "energy_meV_per_magnetic_atom": 0}, {"order": "no moments", "energy_meV_per_magnetic_atom": 11.7}]}, "ground_state": {"method": "r²SCAN", "program": "dft", "energy_above_hull_meV_per_atom": 37}, "notes_on_the_results": {"notes": ["By their coarse meshes of k-points, the list's energies can be several meV off.", "The polarisation is averaged over about 0.1 eV, and is negative since it favours the minority spin.", "The magnetic order is undecided, since a rougher run with opposed spins, which are slight within the atomic spheres, ended near or below parallel spins and wasn't followed up. The values are for the lowest of the other states. DFT often gives a metal weak moments that the real one lacks, so this one's may not be real.", "No state is clearly lower than this one, of those found from seven collinear starts. The list's distances and energies, per La, are from rougher runs with fewer k-points, on the structure relaxed from parallel spins. With the two compared states relaxed and with the full k-points, the best other state lies 9.8 meV per La higher. Most of the moment lies outside the spheres of the atoms that count as magnetic, so these energies aren't couplings between those atoms' spins. One rougher run, whose opposed spins are slight within the atomic spheres, ended 1.7 meV per La above parallel spins, and isn't counted among the other states. So parallel spins may lead by less or not at all."]}}